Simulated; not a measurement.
{"formula": "Al2Si2O7", "space_group": "C2/m", "property": "point defect", "of": {"defect": "Mg on Al's site"}, "method": {"name": "r²SCAN supercell at one k-point, searched from several starting structures in PBEsol, corrected for its size, and set against HSE06's band edges", "program": "VASP 6.6.1, with our DFT code for the band edges and the permittivity, and pydefect 0.10.1 for the correction", "known_error": "Twenty-four acceptors' levels were 0.26 eV from measured ones on average, and mostly too deep; formation energies were 0.5 eV off for Schottky and Frenkel pairs, nearly all in halides, and a like calculation of neutral oxygen vacancies was 0.8 eV off."}, "notes": ["Charges from +1 to −1 were calculated, in a supercell of 88 atoms whose images lie 9.7 Å apart. There, at one mean-value k-point, away from Γ, VASP relaxed eight defect structures with PBEsol, and then, with r²SCAN, the best at each charge that the defect held. A relaxation stops, often at its first step in the second functional, once it is predicted to gain under 4 meV more in the first or 8 meV in the second, and that gain is counted. One that runs out of steps may have up to 50 meV left. The size correction (after Kumagai and Oba) uses a static permittivity of 7.7 to 18.7 by axis.", "Only the nearest neighbours are listed, so longer bonds may be left out.", "The remaining notes are on the crystal's structure and ground state.", "The gap in r²SCAN is typically 20 to 30% too narrow, by our tests."], "caution": "Some of these results are doubtful; see the notes after them.", "values": {"stable_charges": null, "transition_levels": null, "formation_energy_with_fermi_level_at_valence_band_top_eV": null, "formation_energy_with_fermi_level_in_mid_gap_eV": null}, "structure": {"cell": {"a": 6.014, "b": 7.963, "c": 4.63, "beta": 104.07}, "sites": [["Al", "4g", 0, 0.3137, 0], ["Si", "4i", 0.233, 0, 0.4004], ["O", "2c", 0, 0, 0.5], ["O", "4i", 0.413, 0, 0.7333], ["O", "8j", 0.2307, 0.1702, 0.2038]], "relaxed_in": "r²SCAN", "starting_structure": "a calculated one from the Open Quantum Materials Database"}, "ground_state": {"method": "r²SCAN", "program": "our DFT code", "energy_above_hull_meV_per_atom": 81, "magnetic_order": "none"}, "notes_on_the_results": {"notes": ["The perfect crystal gains by a distortion that a defect or a carrier set off in another calculation, so it is probably unstable at 0 K, and these numbers are for the undistorted form.", "The band edges are HSE06's, by our DFT code, 7.3 eV apart. Aligned by the mean electrostatic potential, HSE06's valence-band top lies 0.89 eV below r²SCAN's, and its conduction-band bottom 0.18 eV above r²SCAN's, whose gap is 6.23 eV with the supercell's settings. Unless it is said below, a deep level stays put while those edges move, so its depth changes by that edge's shift.", "The defect's levels aren't settled, since at a charge of +1 the whole cell rearranged. Started from the same rearrangement, the perfect supercell gains nothing that matters in PBEsol, so the rearrangement is the defect's own, and reaches too far for this cell.", "The study goes on without counting those runs of the defect, so none of the numbers below is settled. That leaves no calculated state at a charge of +1, though one there may be stable. It may lie far lower, so any formation energy below may be far too high, and any charge beyond those that were calculated is a guess. As the Fermi level rises through the gap, the defect's charge goes from 0 to −1. (0/−1) lies 2.56 eV above the valence-band top and 4.74 eV below the conduction-band bottom: its hole traps itself on a pair of O that were 2.56 Å apart. That comes from the closed shell's own orbital, counted from the band edge, which avoids the self-interaction that spreads such a carrier. This level moves with that edge, so HSE06's shift is no part of its depth. A missing state could only deepen the acceptor level.", "At a charge of −1, it has 6 O at 2.00 to 2.29 Å, where Al had 6 O at 1.87 to 2.07 Å. At a charge of 0 the defect has the trapped hole. It is shared by two O, which close from 2.56 to 2.20 Å and hold 65% and 26% of its orbital. Another bond of 2.07 Å, between one O and one Si, shortens by 0.24 Å.", "Formation energy, not settled: −0.96 eV with the Fermi level in mid-gap (0.13 eV at the valence-band top and −4.61 eV at the conduction-band bottom), under the conditions of growth that favour the defect most, with chemical potentials, counted from the elements at 0 K, of −5.19 eV for Mg and −6.64 eV for Al, in equilibrium with O₂ gas at 1000 K and 1 bar, solid SiO₂ from the Materials Project, solid Al₂SiO₅ from the Materials Project and solid Mg₂Al₄Si₅O₁₈ from the Materials Project. Where the energy is below zero, the defect would form until it had moved the Fermi level. These energies put the crystal 81 meV per atom above its competing phases of other formulas, so it is taken as level with them, which narrows the chemical potentials' range or fixes them.", "At a charge of 0 the defect can capture an electron from the conduction-band bottom, which frees 4.74 eV. Its luminescence isn't settled, since its levels aren't, so these numbers are only for information. The atoms then move, by 6.2 amu^½ Å in mass-weighted distance, and give 1.74 eV to phonons, so the emission peaks at 3.00 eV. Of that relaxation, 0.49 eV is the correction for the cell's size, mostly for the ions' polarisation beyond it. The motion and its forces are only those within the cell. By the forces that set off that motion, the phonons' mean energy is 82 meV, and so the Huang–Rhys factor is 21. That makes the band 0.89 eV wide at half its height in the cold, and 0.93 eV at 300 K. The two states' parabolas cross 1.3 eV up, which is the classical barrier to capture without light. Any error in HSE06's gap passes into these energies.", "At a charge of +1 at least one starting structure didn't settle, or rearranged the whole cell, and is left out.", "These further numbers aren't settled. A state at a charge of +1 isn't counted, since the whole cell rearranged. If it is counted, then by r²SCAN's own states, at +1, 0 and −1, without the trapped one, (+1/0) lies 1.09 eV above the valence-band top.", "The remaining notes are on the crystal's structure and ground state.", "Another structure of this formula, one from the Materials Project in space group C2/c, lies 73 meV per atom below the crystal."]}, "run_times": {"this_property": ["Our DFT code, r²SCAN single point (11 atoms, 80 k-points): 5 s on 4 vCPUs (AMD EPYC).", "Our DFT code, HSE06 single point with band energies (11 atoms, 48 k-points, bands at 1 k-point): 17 s on 16 vCPUs (AMD EPYC).", "Our DFT code, r²SCAN single point with band energies (11 atoms, 192 k-points, bands at 4 k-points): 8 s on 4 vCPUs (AMD EPYC).", "Our DFT code, r²SCAN DFPT Γ-point phonons, permittivity and Born charges with their ground state (11 atoms, 80 k-points, further k-points of its own for the field's response): 12 s on 16 vCPUs (AMD EPYC).", "pydefect, finite-size charge corrections, 14 runs: 2 to 3 s each on 4 vCPUs, summing to 36 s.", "Its runs, timed or not, include those on the perfect crystal, and any on an element, but not those behind its hull of competing phases."]}}